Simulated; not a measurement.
{"series": "ZnO with n Mg on cation sites, in a cell of 48 formula units, with the dopants in quasi-random arrangement 2, stress-free", "what_changes": "the number n", "about": "These values are gathered from the members' own records, and the series may have further members that aren't given here. A pair of members is compared in the methods that have both. The methods disagree on it if two put it in opposite orders, each by more than any stated margin, and it's otherwise too close to tell if one is within that margin. Signs are counted likewise. A percentage is null where the mean size is within the margin. Agreement between methods doesn't show that they're right.", "quantities": [{"quantity": "the rock salt phase's energy over the wurtzite phase's, in meV per formula unit", "methods_and_checks": ["DFT, from structures that the learned potential PET-MAD proposed. Each semilocal functional has its own relaxations, and any other method is a single point on those of r²SCAN+rVV10. Rock salt's cations are always quasi-random. The nearest checks against measurements follow, for r²SCAN+rVV10. The dopant's share past which rock salt is lower than wurtzite, against where it first appears in films: 33% off on 4 values (mark 25%). This missed our marks. It's 49% against 35 to 40% in AlScN, 37% against 58% in ZnMgO, and 19% against 30% in AlCrN."], "members": [{"member": "n = 0 (Zn48O48)", "r²SCAN+rVV10": 151.7, "r²SCAN": 205.9, "PBEsol": 224.2, "LDA": 216.7, "HSE06": 263.4, "RPA@r²SCAN": 161.8}, {"member": "n = 12 (Zn36Mg12O48)", "r²SCAN+rVV10": 50.0, "r²SCAN": 100.7, "PBEsol": 111.0, "LDA": 92.6, "HSE06": 153.9}, {"member": "n = 24 (Zn24Mg24O48)", "r²SCAN+rVV10": -54.3, "r²SCAN": -7.4, "PBEsol": -4.0, "LDA": -33.4, "HSE06": 40.5}], "agreement": {"margin": 2.0, "all methods": {"on_each_member's_sign": {"agree": 2, "disagree": 1}, "on_each_pair's_order": {"agree": 3, "disagree": 0}}, "r²SCAN against r²SCAN+rVV10": {"on_each_member's_sign": {"agree": 3, "disagree": 0}, "on_each_pair's_order": {"agree": 3, "disagree": 0}, "mean_difference": 50.6, "mean_absolute_difference_as_percent_of_the_mean_size": 59.3, "mean_absolute_difference_in_changes_between_members_as_percent_of_their_mean_size": 3.5}, "PBEsol against r²SCAN+rVV10": {"on_each_member's_sign": {"agree": 3, "disagree": 0}, "on_each_pair's_order": {"agree": 3, "disagree": 0}, "mean_difference": 61.3, "mean_absolute_difference_as_percent_of_the_mean_size": 71.8, "mean_absolute_difference_in_changes_between_members_as_percent_of_their_mean_size": 10.8}, "LDA against r²SCAN+rVV10": {"on_each_member's_sign": {"agree": 3, "disagree": 0}, "on_each_pair's_order": {"agree": 3, "disagree": 0}, "mean_difference": 42.8, "mean_absolute_difference_as_percent_of_the_mean_size": 50.2, "mean_absolute_difference_in_changes_between_members_as_percent_of_their_mean_size": 21.4}, "HSE06 against r²SCAN+rVV10": {"on_each_member's_sign": {"agree": 2, "disagree": 1}, "on_each_pair's_order": {"agree": 3, "disagree": 0}, "mean_difference": 103.0, "mean_absolute_difference_as_percent_of_the_mean_size": 121.2, "mean_absolute_difference_in_changes_between_members_as_percent_of_their_mean_size": 8.2}}}, {"quantity": "the wurtzite phase's gap, in eV", "methods_and_checks": ["DFT, from structures that the learned potential PET-MAD proposed. Each semilocal functional has its own relaxations, and any other method is a single point on those of r²SCAN+rVV10. The gap counts a defect's level. The nearest checks against measurements follow. The HSE06 gap, against AlScN, AlBN, AlYN and ZnMgO films: 12% off on 13 values (mark 10%); the changes are 39% off; 7 of 8 go the right way. This missed our marks."], "members": [{"member": "n = 0 (Zn48O48)", "r²SCAN+rVV10": 1.21, "r²SCAN": 1.26, "PBEsol": 0.72, "LDA": 0.81, "HSE06": 2.57, "G₀W₀@r²SCAN": 3.09}, {"member": "n = 12 (Zn36Mg12O48)", "r²SCAN+rVV10": 1.82, "r²SCAN": 1.86, "PBEsol": 1.29, "LDA": 1.39, "HSE06": 3.14}, {"member": "n = 24 (Zn24Mg24O48)", "r²SCAN+rVV10": 2.41, "r²SCAN": 2.45, "PBEsol": 1.84, "LDA": 1.95, "HSE06": 3.7}], "agreement": {"margin": 0.03, "all methods": {"on_each_member's_sign": {"agree": 3, "disagree": 0}, "on_each_pair's_order": {"agree": 3, "disagree": 0}}, "r²SCAN against r²SCAN+rVV10": {"on_each_member's_sign": {"agree": 3, "disagree": 0}, "on_each_pair's_order": {"agree": 3, "disagree": 0}, "mean_difference": 0.0433, "mean_absolute_difference_as_percent_of_the_mean_size": 2.4, "mean_absolute_difference_in_changes_between_members_as_percent_of_their_mean_size": 0.8}, "PBEsol against r²SCAN+rVV10": {"on_each_member's_sign": {"agree": 3, "disagree": 0}, "on_each_pair's_order": {"agree": 3, "disagree": 0}, "mean_difference": -0.53, "mean_absolute_difference_as_percent_of_the_mean_size": 29.2, "mean_absolute_difference_in_changes_between_members_as_percent_of_their_mean_size": 6.7}, "LDA against r²SCAN+rVV10": {"on_each_member's_sign": {"agree": 3, "disagree": 0}, "on_each_pair's_order": {"agree": 3, "disagree": 0}, "mean_difference": -0.43, "mean_absolute_difference_as_percent_of_the_mean_size": 23.7, "mean_absolute_difference_in_changes_between_members_as_percent_of_their_mean_size": 5.0}, "HSE06 against r²SCAN+rVV10": {"on_each_member's_sign": {"agree": 3, "disagree": 0}, "on_each_pair's_order": {"agree": 3, "disagree": 0}, "mean_difference": 1.32, "mean_absolute_difference_as_percent_of_the_mean_size": 73.0, "mean_absolute_difference_in_changes_between_members_as_percent_of_their_mean_size": 5.8}}}, {"quantity": "the barrier to uniform reversal by the layered hexagonal structure, in meV per formula unit", "methods_and_checks": ["DFT, from structures that the learned potential PET-MAD proposed. Each semilocal functional has its own relaxations, and any other method is a single point on those of r²SCAN+rVV10. A barrier is its top over the starting state, so it leaves out the larger climb from any lower structure on the way. Barriers have no measured values. The nearest checks against measurements follow, for r²SCAN+rVV10. The steepest slope of a uniform reversal's energy against its polarisation, in stress-free cells, against alloy films' coercive fields: 4.0 times as large on 9 values (mark 50%). This missed our marks. In clamped AlScN it's 6 times. Films switch by nuclei and moving walls. That slope's relative changes, against those of coercive fields: the changes are 39% off; 12 of 14 go the right way. This met our marks."], "members": [{"member": "n = 0 (Zn48O48)", "r²SCAN+rVV10": 107.6, "r²SCAN": 118.8, "PBEsol": 121.7, "LDA": 124.4, "HSE06": 131.2, "RPA@r²SCAN": 106.7}, {"member": "n = 12 (Zn36Mg12O48)", "r²SCAN+rVV10": 63.9, "r²SCAN": 73.5, "PBEsol": 74.2, "LDA": 72.2, "HSE06": 84.5}, {"member": "n = 24 (Zn24Mg24O48)", "r²SCAN+rVV10": 31.0, "r²SCAN": 37.5, "PBEsol": 35.2, "LDA": 31.5, "HSE06": 45.2}], "agreement": {"margin": 2.0, "all methods": {"on_each_member's_sign": {"agree": 3, "disagree": 0}, "on_each_pair's_order": {"agree": 3, "disagree": 0}}, "r²SCAN against r²SCAN+rVV10": {"on_each_member's_sign": {"agree": 3, "disagree": 0}, "on_each_pair's_order": {"agree": 3, "disagree": 0}, "mean_difference": 9.1, "mean_absolute_difference_as_percent_of_the_mean_size": 13.5, "mean_absolute_difference_in_changes_between_members_as_percent_of_their_mean_size": 6.1}, "PBEsol against r²SCAN+rVV10": {"on_each_member's_sign": {"agree": 3, "disagree": 0}, "on_each_pair's_order": {"agree": 3, "disagree": 0}, "mean_difference": 9.53, "mean_absolute_difference_as_percent_of_the_mean_size": 14.1, "mean_absolute_difference_in_changes_between_members_as_percent_of_their_mean_size": 12.9}, "LDA against r²SCAN+rVV10": {"on_each_member's_sign": {"agree": 3, "disagree": 0}, "on_each_pair's_order": {"agree": 3, "disagree": 0}, "mean_difference": 8.53, "mean_absolute_difference_as_percent_of_the_mean_size": 12.6, "mean_absolute_difference_in_changes_between_members_as_percent_of_their_mean_size": 21.3}, "HSE06 against r²SCAN+rVV10": {"on_each_member's_sign": {"agree": 3, "disagree": 0}, "on_each_pair's_order": {"agree": 3, "disagree": 0}, "mean_difference": 19.5, "mean_absolute_difference_as_percent_of_the_mean_size": 28.8, "mean_absolute_difference_in_changes_between_members_as_percent_of_their_mean_size": 12.3}}}, {"quantity": "the barrier on the lowest free path found, in meV per formula unit", "methods_and_checks": ["DFT, from structures that the learned potential PET-MAD proposed. Each semilocal functional has its own relaxations, and any other method is a single point on those of r²SCAN+rVV10. A barrier is its top over the starting state, so it leaves out the larger climb from any lower structure on the way. On a free path the rows of atoms needn't reverse in step, so its barrier depends on the cell's size. The main method is r²SCAN+rVV10. The other methods have only the saddle that is highest in the main one. Barriers have no measured values. The nearest checks against measurements follow, for r²SCAN+rVV10. The steepest slope of a uniform reversal's energy against its polarisation, in stress-free cells, against alloy films' coercive fields: 4.0 times as large on 9 values (mark 50%). This missed our marks. In clamped AlScN it's 6 times. Films switch by nuclei and moving walls. That slope's relative changes, against those of coercive fields: the changes are 39% off; 12 of 14 go the right way. This met our marks."], "members": [{"member": "n = 0 (Zn48O48)", "r²SCAN+rVV10": 66.9, "r²SCAN": 61.9, "PBEsol": 59.8, "LDA": 67.2, "HSE06": 55.7}, {"member": "n = 12 (Zn36Mg12O48)", "r²SCAN+rVV10": 61.5, "r²SCAN": 57.1, "PBEsol": 55.3, "LDA": 61.7, "HSE06": 51.9}, {"member": "n = 24 (Zn24Mg24O48)", "note": "Its rows are in step at its top.", "r²SCAN+rVV10": 30.9, "r²SCAN": 37.5, "PBEsol": 35.1, "LDA": 31.4, "HSE06": 45.2}], "agreement": {"margin": 2.0, "all methods": {"on_each_member's_sign": {"agree": 3, "disagree": 0}, "on_each_pair's_order": {"agree": 3, "disagree": 0}}, "r²SCAN against r²SCAN+rVV10": {"on_each_member's_sign": {"agree": 3, "disagree": 0}, "on_each_pair's_order": {"agree": 3, "disagree": 0}, "mean_difference": -0.933, "mean_absolute_difference_as_percent_of_the_mean_size": 10.0, "mean_absolute_difference_in_changes_between_members_as_percent_of_their_mean_size": 32.2}, "PBEsol against r²SCAN+rVV10": {"on_each_member's_sign": {"agree": 3, "disagree": 0}, "on_each_pair's_order": {"agree": 3, "disagree": 0}, "mean_difference": -3.03, "mean_absolute_difference_as_percent_of_the_mean_size": 11.0, "mean_absolute_difference_in_changes_between_members_as_percent_of_their_mean_size": 31.4}, "LDA against r²SCAN+rVV10": {"on_each_member's_sign": {"agree": 3, "disagree": 0}, "on_each_pair's_order": {"agree": 3, "disagree": 0}, "mean_difference": 0.333, "mean_absolute_difference_as_percent_of_the_mean_size": 0.6, "mean_absolute_difference_in_changes_between_members_as_percent_of_their_mean_size": 0.8}, "HSE06 against r²SCAN+rVV10": {"on_each_member's_sign": {"agree": 3, "disagree": 0}, "on_each_pair's_order": {"agree": 3, "disagree": 0}, "mean_difference": -2.17, "mean_absolute_difference_as_percent_of_the_mean_size": 22.0, "mean_absolute_difference_in_changes_between_members_as_percent_of_their_mean_size": 70.8}}}, {"quantity": "the polarisation that reverses by the layered hexagonal structure, in μC/cm²", "methods_and_checks": ["DFT, from structures that the learned potential PET-MAD proposed. Each semilocal functional has its own relaxations, and any other method is a single point on those of r²SCAN+rVV10. The nearest checks against measurements follow, for r²SCAN+rVV10. The polarisation, against the remanent one of AlScN, AlBN, AlYN, AlGdN, GaScN and ZnMgO films: 7% off on 15 values (mark 10%); the changes are 37% off; 6 of 6 go the right way. This met our marks."], "members": [{"member": "n = 0 (Zn48O48)", "r²SCAN+rVV10": 85.4, "r²SCAN": 84.9, "PBEsol": 85.6, "LDA": 88.3}, {"member": "n = 12 (Zn36Mg12O48)", "r²SCAN+rVV10": 83.3, "r²SCAN": 82.9, "PBEsol": 83.4, "LDA": 85.8}, {"member": "n = 24 (Zn24Mg24O48)", "r²SCAN+rVV10": 80.6, "r²SCAN": 80.6, "PBEsol": 80.6, "LDA": 82.7}], "agreement": {"margin": 0.3, "all methods": {"on_each_member's_sign": {"agree": 3, "disagree": 0}, "on_each_pair's_order": {"agree": 3, "disagree": 0}}, "r²SCAN against r²SCAN+rVV10": {"on_each_member's_sign": {"agree": 3, "disagree": 0}, "on_each_pair's_order": {"agree": 3, "disagree": 0}, "mean_difference": -0.3, "mean_absolute_difference_as_percent_of_the_mean_size": 0.4, "mean_absolute_difference_in_changes_between_members_as_percent_of_their_mean_size": 10.4}, "PBEsol against r²SCAN+rVV10": {"on_each_member's_sign": {"agree": 3, "disagree": 0}, "on_each_pair's_order": {"agree": 3, "disagree": 0}, "mean_difference": 0.1, "mean_absolute_difference_as_percent_of_the_mean_size": 0.1, "mean_absolute_difference_in_changes_between_members_as_percent_of_their_mean_size": 4.2}, "LDA against r²SCAN+rVV10": {"on_each_member's_sign": {"agree": 3, "disagree": 0}, "on_each_pair's_order": {"agree": 3, "disagree": 0}, "mean_difference": 2.5, "mean_absolute_difference_as_percent_of_the_mean_size": 3.0, "mean_absolute_difference_in_changes_between_members_as_percent_of_their_mean_size": 16.7}}}]}